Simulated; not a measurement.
{"material": "amorphous SiO₂/largely crystalline HfO₂ with an oxide layer of 75% B and 25% Li", "family": "dipole layers between amorphous silica and largely crystalline hafnia", "design": {"dopant": "Li", "codopant": "B", "share": 75}, "added_cations_1e14_per_cm2": {"B": 5.44, "Li": 1.81}, "method": "Learned potentials made this structure. NEP89 quenched the two films, and PET-MAD relaxed them, and then, with every mass set to 25 u, melted the middle of the stack at 5000 K, held it at 3200 K for 4.5 ps, cooled it to 1400 K in 9 ps and then to 100 K, and relaxed it. r²SCAN at 500 eV (PAW, Γ point, dipole correction) then relaxed it for up to 12 steps, towards 0.12 eV/Å. Atoms tagged 0 stayed where the potentials put them, and those tagged 2 moved as one body. The undoped stacks' and crystalline oxides' values were calculated beforehand in the DFT code, with the same PAW files. A threshold shift is the vacuum step of a blank, which is the same stack with a layer of HfO₂, less this stack's.", "check_against_measurements": "This method missed its check: for six elements, differences between mean shifts were 0.32 V off, where 0.25 was allowed and predicting no change gives 0.44. That supports a large change's direction, and not its size. The other quantities are unchecked. No measured shift was compared for B. No measured shift was compared for Li.", "limits": "There is no silicon channel, gate metal or fixed charge, and the layer was put at the interface by hand. The potentials have no explicit long-range electrostatics. PET-MAD's energies favour large dipoles more than r²SCAN's do, so it probably exaggerates differences between layers. The slab's free faces can set its gap. The melt's height is fixed by an assumed volume for each oxide, which the added thickness mostly repeats.", "note": "This is one small glass. Its step scatters from glass to glass by 0.6 to 1.2 V, depending on the layer, so only the mean of many is a prediction. A state's shares are as the DFT code divides it among the atoms, and another division would give other shares.", "zero_of_the_shifts": "The blank only adds HfO₂ to HfO₂, which should shift nothing, yet its vacuum step lies 0.26 ± 0.05 V from that of the stack with no layer, for an unknown cause. So the zero of these shifts is unsure by about that much, and those from the blank were mostly more negative than the measured ones.", "threshold_shift_of_all_cells_V": {"mean": -0.619, "standard_error": 0.096, "cells": 128, "mean_from_the_stack_with_no_layer": -0.355}, "r2SCAN": {"vacuum_step_hafnia_less_silica_eV": -0.789, "slab_gap_eV": 4.075, "highest_filled_state_shares": {"O": 0.94, "Si": 0.0, "Hf": 0.06, "B": 0.0, "Li": 0.0}, "lowest_empty_state_shares": {"O": 0.39, "Si": 0.0, "Hf": 0.6, "B": 0.01, "Li": 0.0}, "threshold_shift_V": -0.855, "largest_force_left_eV_per_angstrom": 0.065, "dopants": {"B": {"effective_coordination_number": 2.95, "oxygen_bond_angstrom": 1.372, "share_of_its_oxygens_on_Si": 0.19, "share_of_its_oxygens_on_Hf": 0.75}, "Li": {"effective_coordination_number": 3.21, "oxygen_bond_angstrom": 1.993, "share_of_its_oxygens_on_Si": 0.29, "share_of_its_oxygens_on_Hf": 0.86}}, "Si_O_Si_bridges": 45, "oxygens_on_one_Si": 5, "O_O_bonds": 0}, "structure_from_the_learned_potentials": {"cell_angstrom": [10.5, 10.5, 28.0], "elements": "O Si Si O O Si Si O O Si O O Si O O O O O Si O O O O O O O O O Si O O Si O O O Si Si O O O Si O O O Si O O Si O O Si Si Si O Si O O O O Si O O Si Si Si O Si Si O O O O O O Hf O Hf Hf O O O O Hf Hf O Hf O O O O O O Hf Hf O O Hf Hf O O Hf O O Hf Hf O O O O Hf Hf O O Hf O O Hf O O O O O Hf O O Hf O Hf O Hf O O O O Hf O O O Hf O O O O Hf O O B O Li O B B O B O O O O O Li B B", "tags": "011101000001011010001111010101010000000011110111101000111001010111011001112211222121221112221211221122122221111211211122121212111222221211221121111111111111111111", "positions_angstrom": [[0.079, 10.281, 7.511], [6.922, 1.554, 12.982], [7.177, 5.647, 10.784], [1.114, 3.545, 9.639], [1.404, 2.57, 7.307], [6.38, 3.253, 8.883], [5.028, 10.358, 6.875], [2.867, 2.865, 5.197], [10.083, 4.404, 7.531], [9.795, 4.608, 5.919], [2.537, 8.238, 8.279], [6.991, 2.503, 14.271], [1.362, 2.436, 5.686], [8.953, 8.381, 11.419], [4.317, 0.195, 10.853], [9.0, 10.304, 5.352], [7.486, 6.961, 9.883], [5.268, 10.115, 8.454], [1.043, 3.939, 8.107], [8.203, 4.44, 5.568], [8.664, 9.119, 8.902], [5.687, 5.9, 11.419], [0.371, 2.332, 11.782], [0.644, 8.953, 9.995], [4.459, 1.349, 6.572], [10.486, 10.275, 12.18], [0.972, 0.906, 5.295], [4.636, 8.098, 10.126], [0.024, 10.211, 5.873], [1.373, 4.796, 11.852], [4.045, 9.175, 6.342], [4.154, 1.55, 11.755], [6.815, 3.069, 7.351], [0.403, 8.743, 5.352], [2.076, 5.134, 7.712], [9.358, 0.05, 8.563], [3.682, 5.298, 7.934], [0.218, 3.483, 5.159], [10.279, 6.094, 5.469], [7.656, 1.917, 5.232], [4.415, 6.59, 10.66], [0.828, 7.57, 12.24], [0.68, 2.099, 14.717], [3.027, 2.676, 11.297], [0.621, 7.326, 6.092], [4.083, 5.503, 9.482], [5.617, 2.229, 12.173], [5.186, 9.642, 9.996], [6.704, 9.49, 10.567], [2.228, 7.192, 5.882], [0.012, 8.784, 11.507], [4.264, 2.882, 6.043], [7.805, 0.562, 6.097], [8.265, 0.832, 7.642], [9.808, 1.142, 11.522], [5.388, 2.323, 9.55], [7.154, 4.423, 9.677], [6.435, 10.212, 6.093], [4.238, 3.925, 7.3], [1.629, 6.346, 11.48], [4.31, 6.599, 7.18], [1.257, 6.501, 9.902], [3.308, 7.849, 6.891], [1.52, 3.31, 11.181], [1.129, 7.805, 8.94], [9.649, 0.899, 9.908], [7.058, 3.302, 5.78], [7.918, 8.494, 10.184], [3.206, 6.622, 11.724], [5.545, 3.432, 5.163], [0.199, 7.421, 7.677], [8.344, 1.504, 12.148], [2.827, 5.456, 17.598], [9.412, 3.529, 15.541], [4.191, 3.735, 21.315], [0.309, 3.738, 22.79], [3.097, 0.189, 17.712], [7.247, 3.684, 15.922], [5.606, 5.49, 20.833], [3.077, 5.485, 21.028], [2.751, 0.234, 22.838], [1.339, 4.362, 14.44], [6.854, 1.984, 22.416], [0.621, 10.416, 15.708], [8.328, 5.486, 21.028], [6.855, 8.984, 22.416], [9.376, 6.136, 13.985], [8.073, 4.863, 17.521], [9.517, 7.385, 19.194], [8.0, 7.234, 22.84], [5.56, 3.738, 22.788], [5.604, 1.988, 20.83], [7.952, 10.383, 17.143], [1.606, 8.983, 22.417], [9.644, 0.278, 19.043], [1.89, 3.368, 18.681], [1.605, 5.484, 22.418], [4.192, 7.235, 21.317], [2.765, 2.943, 15.618], [4.37, 1.678, 17.222], [1.605, 1.984, 22.416], [0.31, 0.238, 22.789], [4.562, 9.974, 14.627], [9.443, 3.735, 21.316], [9.442, 7.237, 21.316], [0.309, 7.24, 22.792], [0.355, 1.989, 20.832], [1.593, 7.302, 18.856], [1.614, 6.988, 15.768], [3.776, 3.706, 17.221], [0.603, 1.785, 18.821], [3.078, 8.984, 21.028], [9.353, 1.09, 15.657], [1.233, 5.251, 18.922], [8.001, 0.234, 22.838], [1.316, 1.208, 17.003], [5.615, 8.887, 18.72], [1.805, 0.277, 19.274], [2.75, 7.232, 22.84], [3.077, 1.987, 21.027], [4.222, 9.067, 17.197], [8.327, 8.986, 21.028], [2.887, 7.48, 17.351], [2.751, 3.734, 22.841], [1.68, 9.211, 17.167], [9.441, 0.236, 21.315], [7.208, 8.445, 17.681], [5.779, 1.838, 18.699], [4.445, 0.191, 19.238], [4.19, 0.236, 21.315], [5.559, 0.239, 22.789], [0.356, 5.49, 20.833], [8.328, 1.986, 21.026], [5.559, 7.238, 22.791], [0.189, 8.901, 18.706], [0.356, 8.988, 20.832], [3.473, 1.006, 13.131], [4.34, 7.363, 19.099], [6.856, 5.484, 22.417], [5.606, 8.988, 20.833], [4.639, 3.522, 19.088], [9.755, 3.786, 19.017], [8.001, 3.734, 22.84], [0.259, 5.68, 15.311], [6.674, 10.192, 15.676], [6.884, 0.129, 18.84], [9.903, 2.308, 15.277], [5.396, 4.25, 16.276], [5.892, 4.111, 13.331], [10.402, 5.274, 17.356], [3.432, 0.037, 14.09], [1.665, 3.135, 14.914], [7.243, 2.106, 17.277], [8.249, 5.56, 13.464], [2.232, 10.144, 14.609], [9.725, 9.323, 16.819], [8.15, 5.4, 12.038], [7.263, 5.097, 14.257], [6.484, 0.045, 13.35], [8.065, 6.858, 18.084], [5.91, 10.238, 14.576], [9.296, 4.58, 17.954]]}, "structure_after_r2SCAN": {"cell_angstrom": [10.5, 10.5, 28.0], "elements": "O Si Si O O Si Si O O Si O O Si O O O O O Si O O O O O O O O O Si O O Si O O O Si Si O O O Si O O O Si O O Si O O Si Si Si O Si O O O O Si O O Si Si Si O Si Si O O O O O O Hf O Hf Hf O O O O Hf Hf O Hf O O O O O O Hf Hf O O Hf Hf O O Hf O O Hf Hf O O O O Hf Hf O O Hf O O Hf O O O O O Hf O O Hf O Hf O Hf O O O O Hf O O O Hf O O O O Hf O O B O Li O B B O B O O O O O Li B B", "tags": "011101000001011010001111010101010000000011110111101000111001010111011001112211222121221112221211221122122221111211211122121212111222221211221121111111111111111111", "positions_angstrom": [[0.079, 10.281, 7.511], [6.901, 1.25, 12.906], [7.196, 5.609, 10.803], [1.149, 3.541, 9.643], [1.404, 2.57, 7.307], [6.394, 3.227, 8.892], [5.028, 10.358, 6.875], [2.867, 2.865, 5.197], [10.083, 4.404, 7.531], [9.795, 4.608, 5.919], [2.537, 8.238, 8.279], [7.054, 2.033, 14.278], [1.362, 2.436, 5.686], [8.956, 8.418, 11.438], [4.252, 0.105, 10.799], [9.0, 10.304, 5.352], [7.574, 6.916, 9.907], [5.268, 10.115, 8.454], [1.043, 3.939, 8.107], [8.203, 4.44, 5.568], [8.662, 9.124, 8.916], [5.712, 5.934, 11.395], [0.29, 2.359, 11.766], [0.642, 8.936, 9.975], [4.459, 1.349, 6.572], [10.54, 10.269, 12.144], [0.972, 0.906, 5.295], [4.62, 8.045, 10.042], [0.024, 10.211, 5.873], [1.391, 4.795, 11.851], [4.045, 9.175, 6.342], [4.078, 1.399, 11.772], [6.815, 3.069, 7.351], [0.403, 8.743, 5.352], [2.076, 5.134, 7.712], [9.358, 0.05, 8.563], [3.682, 5.298, 7.934], [0.218, 3.483, 5.159], [10.279, 6.094, 5.469], [7.656, 1.917, 5.232], [4.422, 6.564, 10.647], [0.816, 7.554, 12.227], [0.766, 1.384, 14.562], [2.973, 2.566, 11.362], [0.621, 7.326, 6.092], [4.075, 5.464, 9.484], [5.558, 1.995, 12.233], [5.171, 9.582, 9.966], [6.678, 9.423, 10.551], [2.228, 7.192, 5.882], [0.027, 8.777, 11.486], [4.264, 2.882, 6.043], [7.805, 0.562, 6.097], [8.265, 0.832, 7.642], [9.813, 1.107, 11.492], [5.428, 2.267, 9.554], [7.151, 4.406, 9.672], [6.435, 10.212, 6.093], [4.238, 3.925, 7.3], [1.64, 6.341, 11.474], [4.31, 6.599, 7.18], [1.272, 6.488, 9.895], [3.308, 7.849, 6.891], [1.502, 3.29, 11.206], [1.136, 7.788, 8.936], [9.702, 0.908, 9.874], [7.058, 3.302, 5.78], [7.928, 8.468, 10.194], [3.214, 6.63, 11.71], [5.545, 3.432, 5.163], [0.199, 7.421, 7.677], [8.302, 1.332, 12.048], [3.049, 4.769, 17.438], [9.571, 2.875, 15.423], [4.345, 3.015, 21.098], [0.463, 3.018, 22.572], [3.28, -0.524, 17.455], [7.414, 3.162, 15.898], [5.76, 4.77, 20.615], [3.23, 4.765, 20.81], [2.904, -0.486, 22.62], [1.421, 3.597, 14.11], [7.008, 1.264, 22.198], [0.742, 9.73, 15.507], [8.482, 4.766, 20.81], [7.009, 8.264, 22.198], [9.543, 5.611, 13.957], [8.31, 4.312, 17.408], [9.694, 6.708, 18.975], [8.154, 6.514, 22.622], [5.714, 3.018, 22.57], [5.757, 1.268, 20.613], [8.124, 9.694, 16.975], [1.76, 8.263, 22.2], [9.803, -0.419, 18.814], [2.081, 2.657, 18.482], [1.759, 4.764, 22.2], [4.346, 6.516, 21.099], [2.828, 2.321, 15.462], [4.514, 1.008, 17.027], [1.759, 1.264, 22.198], [0.463, -0.482, 22.571], [4.608, 9.796, 14.6], [9.596, 3.015, 21.098], [9.595, 6.517, 21.098], [0.462, 6.52, 22.574], [0.508, 1.269, 20.614], [1.785, 6.616, 18.624], [1.832, 6.192, 15.542], [3.93, 3.015, 17.022], [0.784, 1.073, 18.609], [3.232, 8.264, 20.81], [9.462, 0.43, 15.571], [1.495, 4.561, 18.763], [8.155, -0.486, 22.621], [1.484, 0.5, 16.789], [5.774, 8.187, 18.501], [1.963, -0.469, 19.024], [2.904, 6.512, 22.623], [3.231, 1.267, 20.809], [4.409, 8.352, 16.957], [8.481, 8.266, 20.81], [3.075, 6.773, 17.11], [2.905, 3.014, 22.624], [1.855, 8.498, 16.887], [9.595, -0.484, 21.097], [7.362, 7.786, 17.416], [5.919, 1.149, 18.516], [4.589, -0.535, 19.009], [4.344, -0.484, 21.097], [5.712, -0.481, 22.571], [0.51, 4.77, 20.616], [8.481, 1.266, 20.808], [5.712, 6.518, 22.574], [0.387, 8.201, 18.484], [0.509, 8.268, 20.614], [3.387, 0.734, 13.085], [4.514, 6.666, 18.881], [7.01, 4.764, 22.2], [5.76, 8.268, 20.615], [4.809, 2.842, 18.875], [9.912, 3.057, 18.824], [8.155, 3.014, 22.622], [0.442, 4.917, 15.132], [6.785, 9.705, 15.526], [7.038, -0.558, 18.636], [10.015, 1.63, 15.165], [5.488, 3.656, 15.993], [5.745, 3.657, 13.827], [10.648, 4.568, 17.204], [3.455, -0.315, 13.96], [1.754, 2.42, 14.692], [7.38, 1.584, 17.192], [8.34, 5.17, 13.445], [2.314, 9.54, 14.332], [9.881, 8.609, 16.622], [8.165, 5.283, 12.033], [7.398, 4.627, 14.235], [6.502, -0.283, 13.222], [8.313, 6.258, 17.789], [5.978, 9.912, 14.478], [9.526, 3.931, 17.815]]}, "run_times": ["melt and quench of 2 cells with the learned potential PET-MAD, 64 runs (162 atoms): 2,270 to 5,914 s each on 4 vCPUs (AMD EPYC, Intel Xeon).", "r²SCAN relaxation, 128 runs (162 atoms): 100 to 643 s each on 16 vCPUs (AMD EPYC, Intel Xeon).", "HSE06 single point, 4 runs (162 atoms): 391 to 588 s each on 16 vCPUs (AMD EPYC)."]}